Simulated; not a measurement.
{"formula": "Ca2Os2Ge2C", "space_group": "C2/m", "property": "plasma frequency and Fermi velocity", "method": {"name": "r²SCAN", "program": "The DFT code and BoltzTraP2 26.3.1", "known_error": "In our tests on 28 metals, its plasma frequencies missed the measured ones by 13% in the median and were mostly too high, most of all in the magnets Fe and FeSn, at 1.7 and 2.6 times the measured."}, "notes": ["BoltzTraP2 interpolated the bands from 457 irreducible k-points. The sums over the Fermi surface are at 300 K, without spin–orbit coupling. The plasma frequency is Drude's, unscreened. All electrons are taken to have one mean free path λ, which isn't calculated. Correlations that make electrons heavier are left out."], "structure": {"cell": {"a": 11.068, "b": 4.141, "c": 7.143, "beta": 129.03}, "sites": [["Ca", "4i", 0.4334, 0, 0.7051], ["Os", "4i", 0.1988, 0, 0.0886], ["Ge", "4i", 0.1566, 0, 0.7045], ["C", "2a", 0, 0, 0]], "relaxed_in": "r²SCAN", "starting_structure": "a calculated one, made by putting other elements into a structure from the Materials Project or the Crystallography Open Database and relaxing it with the learned potential PET-OMat"}, "values": {"plasma_frequency_eV": 3.42, "rms_fermi_velocity_1e5_m_per_s": 4.95, "resistivity_times_mean_free_path_1e-16_ohm_m2": 22.2, "lowest_plasma_frequency_eV": 1.97, "highest_plasma_frequency_eV": 4.51, "resistivity_times_mean_free_path_along_best_axis_1e-16_ohm_m2": 13.3, "resistivity_times_mean_free_path_along_worst_axis_1e-16_ohm_m2": 60.4}, "ground_state": {"method": "r²SCAN", "program": "dft", "energy_above_hull_meV_per_atom": 0, "magnetic_order": "none"}, "notes_on_the_results": {"notes": ["The plasma frequency is 4.51 eV along b, 3.29 at 3° from the normal to the bc plane and 1.97 at 3° from c, with a root mean square of 3.42. On their own k-mesh, these sums have 0.33 states per eV and atom at the Fermi level.", "The resistivity times λ is 13.3 × 10⁻¹⁶ Ω m² along b, 23.3 at 6° from the normal to the bc plane and 60.4 at 6° from c, with a harmonic mean of 22.2."]}, "run_times": {"this_property": ["r²SCAN single point with band energies, 3 runs (7 atoms, 360 k-points): from 10 s (bands at 163 k-points) to 14 s (bands at 320 k-points) on 16 vCPUs (Intel Xeon), summing to 37 s.", "BoltzTraP2, band interpolation and Boltzmann transport, 2 runs (7 atoms, 4 bands): 3 s (163 irreducible k-points) and 4 s (457 irreducible k-points) on 4 vCPUs (AMD EPYC).", "Together these used 10 vCPU-minutes."]}}